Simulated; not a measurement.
{"formula": "BiFeOTe2", "space_group": "P1", "property": "orbital make-up of the electronic states", "method": {"name": "r²SCAN, with Löwdin's projections of the states", "program": "our DFT code", "known_error": "In our tests on 61 crystals, our DFT code and VASP agreed within 0.05 eV on a centre and 1 point on a share nine times in ten, but another choice of orbitals often changes a share by 10 to 60% of itself, and typically moves a centre by 0.1 eV, or by 0.3 for an early metal's d and 0.7 for a metal's p."}, "notes": ["Our DFT code projects the states on free atoms' orbitals, made orthogonal by Löwdin's method, and our own script averages over energy, so counts and shares are approximate.", "A shell's centre is the mean energy of the middle 80% of its filled states, over all its element's atoms, and its marks are the means around their 10% and 90% points. Its count includes its share of the bonds, so a formally empty shell has one too.", "What a shell has below the lowest energy that is counted, as in the 2s bands of N, O and F, is left out, so its count can be short.", "Energies are from the Fermi level, and states are counted down to −12 eV, or −17 for Bi 6s and Te 5s. A shell may have gaps between its marks, so its centre is a mean and needn't be a level. Weight in a distant band can pull a mark far out, and the centre too.", "Densities of states are of both spins, and are converged to about 5%, except beside narrow peaks and in dips. Those at the Fermi level are averaged over about 0.1 eV, so beside a steep edge they take in its tail.", "The rest of the states lies in shells that aren't named, such as most elements' outer s, or in no orbital, as between the atoms. Most metals' empty p shells aren't projected on, so their neighbours' counts and shares take in part of that weight.", "These states are calculated without spin–orbit coupling, which would split Bi 6p and Te 5p.", "The remaining notes are on the crystal's structure and ground state.", "r²SCAN can give a metal moments that are too large, or that the real one lacks, and can choose the wrong order."], "structure": {"cell": {"a": 4.001, "b": 6.114, "c": 9.897, "alpha": 90.23, "beta": 90.04, "gamma": 106.41}, "sites": [["Bi", "1a", 0, 0, 0], ["Bi", "1a", 0.3997, 0.0055, 0.3227], ["Fe", "1a", 0.2135, 0.5037, 0.1602], ["Fe", "1a", 0.7047, 0.5032, 0.663], ["O", "1a", 0.0559, 0.1792, 0.1994], ["O", "1a", 0.3499, 0.8292, 0.122], ["Te", "1a", 0.1016, 0.2195, 0.608], ["Te", "1a", 0.3033, 0.7884, 0.7162], ["Te", "1a", 0.6359, 0.3912, 0.9458], ["Te", "1a", 0.7625, 0.6172, 0.3767]], "relaxed_in": "r²SCAN", "starting_structure": "a calculated one, made by putting other elements into a structure from the Materials Project or the Crystallography Open Database and relaxing it with the learned potential PET-OMat"}, "values": {"filled_shells": {"Bi 6s": {"electrons_per_atom": 1.8, "centre_eV": -10.76, "lower_mark_eV": -12.7, "upper_mark_eV": -4.4}, "Bi 6p": {"electrons_per_atom": 1.9, "centre_eV": -4.32, "lower_mark_eV": -7.5, "upper_mark_eV": -1.4}, "Fe 3d": {"electrons_per_atom": 6.4, "centre_eV": -3.2, "lower_mark_eV": -5.0, "upper_mark_eV": -0.6}, "O 2p": {"electrons_per_atom": 4.9, "centre_eV": -4.65, "lower_mark_eV": -6.6, "upper_mark_eV": -2.3}, "Te 5s": {"electrons_per_atom": 1.9, "centre_eV": -11.19, "lower_mark_eV": -12.5, "upper_mark_eV": -8.0}, "Te 5p": {"electrons_per_atom": 4.4, "centre_eV": -2.7, "lower_mark_eV": -5.1, "upper_mark_eV": -0.8}}, "states_at_the_fermi_level_per_eV_per_atom": 0.3, "mean_states_per_eV_per_atom_in_ranges_from_the_fermi_level": {"−1.5 to 0 eV": 0.54, "−0.3 to 0 eV": 0.48, "0 to 0.3 eV": 0.24, "0 to 1.5 eV": 0.48}, "shares_at_the_fermi_level_percent": {"Fe 3d": 60, "Te 5p": 29, "Bi 6p": 4, "O 2p": 2, "Te 5s": 1, "the rest": 3}, "states_at_the_fermi_level_per_eV_per_atom_of_its_element": {"Bi 6s": 0.006, "Bi 6p": 0.053, "Fe 3d": 0.9, "O 2p": 0.033, "Te 5s": 0.009, "Te 5p": 0.21}}, "ground_state": {"method": "r²SCAN", "program": "our DFT code", "energy_above_hull_meV_per_atom": 271, "magnetic_order": "antiferromagnetic"}, "notes_on_the_results": {"notes": ["Within 1.5 eV of the Fermi level the density of states, per eV and atom and averaged over about 0.1 eV, is highest (0.90) at +1.40 eV. Within 1.5 eV of the Fermi level it is lowest (0.17) at +0.55 eV.", "The remaining notes are on the crystal's structure and ground state.", "The crystal's relaxation began in space group C2/m with 10 atoms in the primitive cell, and didn't keep that symmetry."]}, "run_times": {"this_property": ["Our DFT code, r²SCAN single point with density of states (20 atoms, 120 k-points, 693-point k-mesh for the density of states, spin-polarised): 8.4 min on 16 vCPUs (AMD EPYC)."]}}